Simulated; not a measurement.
{"formula": "Na3Ba2USe6", "space_group": "C2/m", "property": "relaxed structure and formation energy", "method": {"name": "r²SCAN+rVV10", "program": "dft", "known_error": "On compounds of Pa to Cm in our tests, with or without rVV10, it missed over 50 measured formation enthalpies by 0.07 to 0.08 eV per atom and 147 volumes by 2.2% on average. Its competing phases and elements may have used any of our builds. Put on one zero, their energies agreed within 0.13 meV per atom in nine of ten, but about one magnetic run in fifty ended in another state."}, "notes": ["A learned potential took the relaxation's first steps, and DFT finished it. No distortion of lower symmetry was looked for, except any that an order of spins or orbitals brings, so the crystal may be unstable against one.", "The values with spin–orbit coupling rest on a further run, with no atom moved and the spins started along c. All the others leave it out. With Pa to Cm we haven't tested the coupling's effect on the formation energy against measurement, and it can differ much between functionals and between programs.", "The hull is built from a list of measured and predicted phases of these elements, in the same method. Most of those were relaxed by a learned potential and then loosely by DFT, which in a few left the potential's cell as it was.", "In our tests the cohesive energies of Th to Cm missed by up to 1 eV per atom.", "A label such as Na1 counts that element's sites, in the structure's order.", "The formation energy is relative to bcc Na, bcc Ba, α-U and trigonal Se.", "Our list of phases has no other structure of this formula, so none was compared.", "A partly filled 5f shell has several states in r²SCAN, and a calculation can end in one that is up to 0.1 eV per atom above the lowest, with another gap and another ranking of the magnetic orders.", "The moments on uranium are the spins alone, without the orbital moment, which opposes the spin and is usually as large or larger. The real moments on uranium, and their order, may be quite different, or they may vanish.", "Uranium has no stable isotope, so this crystal is radioactive.", "Its gap is called direct or indirect in the zone of the magnetic cell, which is twice as large as the crystal's primitive cell and folds its bands. r²SCAN puts the filled 5f levels of uranium too high and the empty ones too low, so the real gap may be much wider than r²SCAN's.", "With spin–orbit coupling a gap in r²SCAN+rVV10 is usually too narrow, so it needn't be nearer the real one than the gap without.", "r²SCAN+rVV10 can choose the wrong magnetic order, or give one to a crystal that really has none."], "caution": "Some of these results are doubtful; see the notes after them.", "structure": {"cell": {"a": 7.772, "b": 13.501, "c": 7.225, "beta": 111.38}, "sites": [["Na", "2a", 0, 0, 0], ["Na", "4g", 0, 0.3385, 0], ["Ba", "4h", 0, 0.168, 0.5], ["U", "2d", 0, 0.5, 0.5], ["Se", "4i", 0.2873, 0, 0.7326], ["Se", "8j", 0.2277, 0.3545, 0.7471]], "relaxed_in": "r²SCAN+rVV10", "before_relaxation": {"source": "a calculated one from the Alexandria database", "space_group": "C2/m", "cell": {"a": 7.841, "b": 13.709, "c": 7.392, "beta": 110.54}, "sites": [["Na", "2a", 0, 0, 0], ["Na", "4g", 0, 0.3475, 0], ["Ba", "4h", 0, 0.1689, 0.5], ["U", "2d", 0, 0.5, 0.5], ["Se", "4i", 0.2827, 0, 0.7267], ["Se", "8j", 0.2229, 0.3564, 0.741]]}}, "values": {"formation_energy_eV_per_atom": -1.724, "energy_above_hull_meV_per_atom": 24, "cohesive_energy_eV_per_atom": 4.23, "band_gap_eV": 1.41, "gap_is_direct": true, "least_direct_gap_eV": 1.41, "density_g_per_cm3": 4.97, "volume_Å3_per_atom": 29.42, "magnetic_order": "antiferromagnetic", "kind_of_order_is_decided_in_this_method": true, "net_moment_μB_per_formula_unit": 0.0, "formation_energy_with_spin_orbit_eV_per_atom": -1.733, "band_gap_with_spin_orbit_eV": 1.19, "dimensions_of_bonding": 3, "is_polar": false, "nearest_neighbours_Å": {"U–Se": 2.75, "Na–Se": 2.98, "Ba–Se": 3.2}, "neighbours": {"Na1": "6 Se (4 at 2.98 and 2 at 3.44 Å) [NaSe₆ octahedron, uneven bonds, angles 83 to 97°]", "Na2": "6 Se (4 at 2.98 and 2 at 3.43 Å) [NaSe₆ octahedron, uneven bonds, angles 81 to 97°]", "Ba": "6 Se (2 at 3.20, 2 at 3.22 and 2 at 3.24 Å) [BaSe₆ octahedron, angles 76 to 97°]", "U": "6 Se (2 at 2.75 and 4 at 2.81 Å) [USe₆ octahedron]", "Se1": "1 U at 2.75 Å, 3 Na (2 at 2.98 and 1 at 3.44 Å) and 2 Ba at 3.20 Å", "Se2": "1 U at 2.81 Å, 3 Na (2 at 2.98 and 1 at 3.43 Å) and 2 Ba at 3.22 and 3.24 Å"}, "lowest_mixture_of_other_formulas": [{"formula": "Na3USe4", "space_group": "P2/c", "share_of_atoms": 0.667, "formation_energy_eV_per_atom": -1.425, "structure_is_from": "Alexandria"}, {"formula": "BaSe", "space_group": "Fm-3m", "share_of_atoms": 0.333, "formation_energy_eV_per_atom": -2.395, "structure_is_from": "the Materials Project"}], "energy_above_that_mixture_meV_per_atom": 24}, "notes_on_the_results": {"notes": ["Through its 6 Se, each Na shares edges with 6 Na, 4 Ba and 2 U, and corners with 4 Ba and 2 U. Through its 6 Se, Ba shares edges with 6 Na, 3 Ba and 3 U, and corners with 6 Na. Through its 6 Se, U shares edges with 6 Na and 6 Ba, and corners with 6 Na.", "Its band edges weren't searched for again with spin–orbit coupling, so its gap with that may be too wide."]}, "run_times": {"relaxation_and_ground_state": ["The learned potential PET-OMat, first guess at the structure, which DFT may not use (12 atoms): 12 s on 4 vCPUs (AMD EPYC).", "r²SCAN+rVV10 single point, 5 runs (12 atoms): from 13 s (30 k-points, light settings) to 33 s (30 k-points, spin-polarised) on 4 vCPUs (Intel Xeon), summing to 1.9 min.", "r²SCAN+rVV10 single point, 9 runs (spin-polarised): from 9 s (24 atoms, 15 k-points, light settings) to 71 s (24 atoms, 60 k-points) on 16 vCPUs, summing to 4.1 min.", "r²SCAN+rVV10 relaxation (12 atoms, 30 k-points, spin-polarised, 8 steps): 2.5 min on 16 vCPUs (Intel Xeon).", "r²SCAN+rVV10 single point with band energies, 3 runs (24 atoms, spin-polarised): from 17 s (12 k-points, bands at 9 k-points) to 97 s (60 k-points, bands at 47 k-points) on 16 vCPUs, summing to 3.5 min.", "r²SCAN+rVV10+SOC single point with band energies (24 atoms, 12 k-points, bands at 9 k-points): 1.8 min on 16 vCPUs (Intel Xeon).", "Together these used 3.3 vCPU-hours."]}}